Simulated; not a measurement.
{"formula": "TiV2Fe", "space_group": "Immm", "property": "plasma frequency and Fermi velocity", "method": {"name": "r²SCAN", "program": "The DFT code and BoltzTraP2 26.3.1", "known_error": "In our tests on 28 metals, its plasma frequencies missed the measured ones by 13% in the median and were mostly too high, most of all in the magnets Fe and FeSn, at 1.7 and 2.6 times the measured."}, "notes": ["BoltzTraP2 interpolated the bands from 598 irreducible k-points. The sums over the Fermi surface are at 300 K, without spin–orbit coupling. The plasma frequency is Drude's, unscreened. All electrons are taken to have one mean free path λ, which isn't calculated. Correlations that make electrons heavier are left out.", "The remaining notes are on the crystal's structure and ground state.", "r²SCAN puts the magnetic metals Cr, Fe and Co too low in energy beside many of their compounds, so one that has been made can seem unstable, most of all where that element is among its competing phases."], "structure": {"cell": {"a": 2.936, "b": 4.044, "c": 8.753}, "sites": [["Ti", "2a", 0, 0, 0], ["V", "4j", 0.5, 0, 0.2616], ["Fe", "2c", 0.5, 0.5, 0]], "relaxed_in": "r²SCAN", "starting_structure": "a calculated one from the Alexandria database"}, "values": {"plasma_frequency_eV": 5.09, "rms_fermi_velocity_1e5_m_per_s": 4.88, "resistivity_times_mean_free_path_1e-16_ohm_m2": 9.54, "lowest_plasma_frequency_eV": 4.13, "highest_plasma_frequency_eV": 5.55, "resistivity_times_mean_free_path_along_best_axis_1e-16_ohm_m2": 8.0, "resistivity_times_mean_free_path_along_worst_axis_1e-16_ohm_m2": 15.3}, "ground_state": {"method": "r²SCAN", "program": "dft", "energy_above_hull_meV_per_atom": 30, "magnetic_order": "none"}, "notes_on_the_results": {"notes": ["The plasma frequency is 5.55 eV along b, 5.46 along a and 4.13 along c, with a root mean square of 5.09. On their own k-mesh, these sums have 0.54 states per eV and atom at the Fermi level.", "The resistivity times λ is 8.00 × 10⁻¹⁶ Ω m² along b, 8.07 along a and 15.3 along c, with a harmonic mean of 9.54."]}, "run_times": {"this_property": ["r²SCAN single point with band energies, 3 runs (4 atoms, 960 k-points): from 12 s (bands at 249 k-points) to 14 s (bands at 320 k-points) on 4 vCPUs (AMD EPYC), summing to 40 s.", "BoltzTraP2, band interpolation and Boltzmann transport, 2 runs (4 atoms, 4 bands): 7 s (249 irreducible k-points) and 7 s (598 irreducible k-points) on 4 vCPUs (AMD EPYC).", "Together these used 3.6 vCPU-minutes."]}}